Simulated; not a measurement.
{"fragment": "Pt(acac)2", "formula": "PtC10H14O4", "abbreviations": {"acac": "acetylacetonate, C5H7O2"}, "face": "PtSi(011)", "about": "Part of a network of reactions for the thermal atomic layer deposition of PtSi on itself. The slab was cut from the crystal at rev-vdW-DF2's lattice (a = 5.657, b = 3.626, c = 5.967 Å), and is 8.2 Å thick, with its lowest 50% of atoms held and Si outermost. In rev-vdW-DF2 it had the lowest surface energy of 37 endings of 9 low-index faces that aren't polar, each in its smallest cell, at chemical potentials midway between those of the film's equilibria with its two neighbouring solids. In rev-vdW-DF2's tests of this slab with Cl, CO and an adatom, a finer k-mesh than the energies' moved an energy of adsorption by up to 0.02 eV (1.4%), and more held layers by 0.11 eV (9.7%), where the percentages are of those energies' mean size.", "method": "Plane-wave PAW DFT. rev-vdW-DF2 made the structures and vibrations, from starts that learned potentials proposed, and r²SCAN+rVV10, optB88-vdW and RPBE are single points on those structures. optB88-vdW is close kin to rev-vdW-DF2, so their agreement shows little, and RPBE has no dispersion, so it binds large fragments too weakly. A star marks what is adsorbed. Each fragment is alone in its cell on a clean face, where a film that grows is crowded and rough. Energies are electronic, with no zero-point energy unless they say so. The slab is Pt48Si48, with its lowest 48 atoms held, in a cell of 1.58 nm² by 27.5 Å, with a dipole correction. Its k-mesh is 2×2 shifted for structures and 2×2 shifted for energies, which are extrapolated from a Gaussian smearing of 0.2 eV. Each energy had a search for lower electronic states. rev-vdW-DF2's also tested for a magnet, and the other methods have spin only where it found one. Free molecules and solids were relaxed in rev-vdW-DF2 too, in cells and meshes of their own, and each method has one cutoff for them and the slab. Atoms count as bonded within 1.22 times the sum of their covalent radii plus 0.1 Å, and hollows of different stacking aren't told apart. Wavenumbers are with the slab held still, so by the reduced mass the stretch of a bond to one of its atoms is too low, by up to about half where that atom is much the lighter.", "search": "The learned potential PET-MAD relaxed 112 starts, which were made by bringing the free molecule down onto the face, and as that could put its centre on the slab, 72 more that were docked. It then tried 96 changes to the lowest. Another learned potential relaxed 144 more starts. DFT relaxed 4 of the proposed structures.", "known_errors": ["Against 9 binding energies of H, O and small molecules on Ru, Rh and Ir, derived from measurements, the mean absolute error was 0.33 eV (29% of the mean size) in rev-vdW-DF2, 0.49 (43%) in r²SCAN+rVV10, 0.33 (29%) in optB88-vdW and 0.29 (25%) in RPBE. In rev-vdW-DF2, all of them were too strong. RPBE's error is mostly that of NH₃ and two alkanes, which it binds too weakly or not at all. In rev-vdW-DF2, 7 differences between them of over 0.2 eV (0.61 on average) were 25% off, and 100% had the right sign. So rev-vdW-DF2 missed our pass mark (0.2 eV and 25%, with differences under 50% off and 85% right in sign). Trends between faces are barely tested. No measured case had a halogen, a precursor or a large ligand, or was on Mo or a compound.", "In all 26 whole reactions that were checked against tabulated enthalpies (of metal halides, carbonyls and RuO₄), all four methods put the way from the gaseous precursor to the film too far uphill, by a mean 1.6 to 1.9 eV a molecule (47% to 57% of the mean size). Their spread doesn't show this error, and how it's shared among the steps is unknown.", "A random 75 early fragments were searched again, about three times as hard and from another seed. In rev-vdW-DF2 that found a state over 0.1 eV lower (3% of a mean formation energy) in 6 of them, by at most 0.8 eV. The larger ones among them had had about 50 to 65 starts on PET-MAD, where later ones have 112."], "adsorption_energy_eV": {"reaction": "Pt(acac)2(g) → Pt(acac)2*", "rev-vdW-DF2": -2.11, "r²SCAN+rVV10": -2.62, "optB88-vdW": -2.31, "RPBE": -0.41, "range": "2.21 eV, 119% of their mean size (0.51 eV without RPBE)", "signs": "agree"}, "formation_energy_eV": {"reaction": "Pt(solid) + 10 CH4(g) + 4 H2O(g) → Pt(acac)2* + 17 H2(g)", "rev-vdW-DF2": 10.14, "r²SCAN+rVV10": 11.13, "optB88-vdW": 9.6, "RPBE": 13.35, "range": "3.75 eV, 34% of their mean size (1.53 eV without RPBE)", "signs": "agree"}, "desorption": {"about": "Whole, by detailed balance with an ideal gas, assuming that every collision sticks with no barrier, on 15 sites a nm². It may react sooner. The adsorbate's atoms vibrate harmonically on a rigid slab, with imaginary modes and those under 50 cm⁻¹ raised to that, which understates the entropy of what is loosely bound.", "°C": [200, 300, 400], "rev-vdW-DF2_zero_point_change_on_adsorbing_eV": -0.05, "free_energy_of_adsorption_at_10_Pa_eV": {"rev-vdW-DF2": [-0.73, -0.45, -0.17], "r²SCAN+rVV10": [-1.24, -0.95, -0.67], "optB88-vdW": [-0.93, -0.64, -0.36]}, "log10_rate_constant_per_s": {"rev-vdW-DF2": [-4.2, -0.4, 2.3], "r²SCAN+rVV10": [-9.6, -4.8, -1.5], "optB88-vdW": [-6.3, -2.1, 0.8], "range": [5.4, 4.4, 3.8]}, "unbound_at_this_structure_or_too_weakly_bound_for_a_rate_in": ["RPBE"]}, "in_rev-vdW-DF2": {"bonded": "Pt to 1 Pt and 1 Si; O to 1 Si", "bonds_to_the_slab_Å": {"Pt1–Si(s)": [2.31], "Pt1–Pt(s)": [2.8], "O7–Si(s)": [1.78]}, "own_bonds_Å": {"C2–C6": 1.49, "Pt1–O7": 2.17, "C6–O7": 1.39, "C6–C8": 1.35, "C8–C10": 1.46, "C10–C11": 1.5, "Pt1–O15": 2.32, "C10–O15": 1.24, "C16–C20": 1.5, "Pt1–O21": 2.0, "C20–O21": 1.3, "C20–C22": 1.4, "C22–C24": 1.41, "C24–C25": 1.51, "Pt1–O29": 2.19, "C24–O29": 1.27}, "bader_charge_e": -0.79, "bader_charges_e": {"Pt1": 0.33, "C2": 0.02, "C6": 0.48, "O7": -1.26, "C8": -0.01, "C10": 0.91, "C11": -0.0, "O15": -1.08, "C16": 0.01, "C20": 0.69, "O21": -1.0, "C22": -0.05, "C24": 0.8, "C25": 0.02, "O29": -1.08}, "work_function_eV": {"clean": 5.07, "with_it": 3.77}, "d_band_centre_of_the_bonded_atoms_when_clean_eV": -3.52, "largest_move_of_a_slab_atom_Å": 0.24, "wavenumbers_cm-1": "21 31 37 42 55 64 70 77 95 102 114 122 136 141 147 158 170 191 194 196 217 225 234 279 331 382 419 434 459 497 540 544 593 623 644 645 682 774 790 871 906 914 938 970 994 1000 1009 1012 1013 1015 1016 1133 1191 1199 1239 1317 1336 1339 1342 1352 1383 1397 1404 1409 1416 1418 1421 1424 1440 1500 1545 1558 1636 2895 2919 2924 2955 2971 2982 2997 3015 3047 3047 3051 3059 3090 3109", "poses_and_their_eV_above_it_on_the_structures_mesh": [["Pt to 1 Pt and 1 Si; O to 1 Si", 0.0], ["Pt to 1 Si; C to 1 Si", 0.08], ["Pt to 1 Si; C to 1 Si (×2)", 0.1], ["Pt to 1 Pt; C to 1 Si (×2); O to 1 Si", 0.34]], "structure_Å": "Pt1 0.00 0.00 1.70; C2 1.08 -4.08 2.70; H3 0.79 -4.78 3.49; H4 2.04 -3.61 2.95; H5 1.24 -4.65 1.76; C6 0.05 -3.03 2.49; O7 0.42 -2.12 1.51; C8 -1.14 -2.97 3.13; H9 -1.36 -3.80 3.80; C10 -2.19 -1.97 2.96; C11 -3.60 -2.41 3.22; H12 -4.26 -1.55 3.33; H13 -3.66 -3.07 4.10; H14 -3.94 -3.01 2.35; O15 -1.98 -0.79 2.62; C16 -0.94 3.92 3.05; H17 -0.40 4.51 2.29; H18 -0.84 4.41 4.03; H19 -1.99 3.89 2.75; C20 -0.38 2.52 3.08; O21 -0.62 1.88 1.98; C22 0.32 2.09 4.21; H23 0.43 2.83 5.00; C24 0.88 0.82 4.48; C25 1.60 0.61 5.79; H26 2.65 0.36 5.57; H27 1.57 1.49 6.44; H28 1.17 -0.25 6.31; O29 0.82 -0.20 3.72; Pt(s) -0.66 -0.37 -1.00; Si(s) 1.37 0.74 -0.01; Si(s) 0.21 -2.49 -0.22"}, "run_times": ["a search for a fragment's poses with the learned potential PET-MAD (125 atoms): 2,326 s on 16 vCPUs (AMD EPYC).", "relaxations with a learned potential, and not DFT (125 atoms): 49 s on one shared H100.", "rev-vdW-DF2 relaxation of a slab, 5 runs (96 to 125 atoms): 43 to 731 s each on 16 vCPUs (AMD EPYC, Intel Xeon).", "rev-vdW-DF2 single point on a slab, with a search for lower electronic states, 4 runs (96 to 125 atoms): 36 to 1,289 s each on 16 vCPUs (AMD EPYC, Intel Xeon).", "r²SCAN+rVV10 single point on a slab, with a search for lower electronic states, 2 runs (96 to 125 atoms): 139 to 309 s each on 16 vCPUs (AMD EPYC, Intel Xeon).", "optB88-vdW single point on a slab, with a search for lower electronic states, 2 runs (96 to 125 atoms): 39 to 72 s each on 16 vCPUs (AMD EPYC, Intel Xeon).", "RPBE single point on a slab, with a search for lower electronic states, 2 runs (96 to 125 atoms): 25 to 36 s each on 16 vCPUs (AMD EPYC).", "rev-vdW-DF2 force constants of an adsorbate by finite differences in the DFT code, 5 runs (125 atoms): 959 to 2,379 s each on 16 vCPUs (AMD EPYC, Intel Xeon)."]}